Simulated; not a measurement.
{"formula": "K2ZnSi", "space_group": "Cmcm", "property": "elastic stiffness", "method": {"name": "r²SCAN, from the stresses under strains of about 1% with the atoms relaxed, at 0 K", "program": "dft", "known_error": "In our tests of r²SCAN on semiconductors and insulators without moments, the bulk modulus was typically 6% from the measured one (167 crystals), and the shear modulus 4%, mostly too high (57)."}, "notes": ["The constants are the independent ones, in Voigt's notation, with x along a and y in the plane of a and b.", "The first three moduli are a polycrystal's, as Hill's means of Reuss's and Voigt's bounds, and they give the sound speeds and the Debye temperature. The hydrostatic bulk modulus is a single crystal's, in the limit of zero pressure. The minimum conductivity is Cahill's estimate of what vibrations alone would carry in the same solid fully disordered, at high temperature, and isn't the crystal's.", "An elastically stable crystal can still have unstable vibrations."], "caution": "Some of these results are doubtful; see the notes after them.", "structure": {"cell": {"a": 10.407, "b": 7.749, "c": 6.054}, "sites": [["K", "8g", 0.168, 0.3564, 0.25], ["Zn", "4a", 0, 0, 0], ["Si", "4c", 0, 0.7679, 0.25]], "relaxed_in": "r²SCAN", "starting_structure": "a calculated one from the Alexandria database"}, "values": {"bulk_modulus_GPa": 19.2, "shear_modulus_GPa": 9.9, "young_modulus_GPa": 25.4, "poisson_ratio": 0.28, "elastically_stable": true, "elastic_constants_GPa": {"C11": 40.6, "C12": 7.2, "C13": 6.5, "C22": 35.9, "C23": 19.5, "C33": 30.4, "C44": 21.8, "C55": 7.3, "C66": 4.6}, "density_g_per_cm3": 2.34, "hydrostatic_bulk_modulus_GPa": 19.1, "bulk_modulus_bounds_GPa": [19.1, 19.3], "shear_modulus_bounds_GPa": [8.2, 11.7], "universal_anisotropy_index": 2.1, "bulk_over_shear_modulus": 1.93, "young_moduli_along_x_y_z_GPa": [38.8, 23.2, 19.6], "linear_compressibilities_along_x_y_z_per_TPa": [19.1, 12.9, 20.6], "longitudinal_sound_speed_km_per_s": 3.72, "transverse_sound_speed_km_per_s": 2.06, "mean_sound_speed_km_per_s": 2.3, "debye_temperature_K": 219, "minimum_lattice_thermal_conductivity_W_per_m_K": 0.45}, "ground_state": {"method": "r²SCAN", "program": "dft", "energy_above_hull_meV_per_atom": 0, "magnetic_order": "none"}, "notes_on_the_results": {"notes": ["The crystal is so anisotropic that its polycrystal's shear modulus, and what follows from that, is only a rough guide.", "The remaining notes are on the crystal's structure and ground state.", "At its size, the gap in r²SCAN is typically 20 to 40% too narrow, by our tests, and can be under half the real one."]}, "run_times": {"this_property": ["r²SCAN relaxation in a fixed cell for the elastic constants, 7 runs (8 atoms, 240 k-points): from 13 s to 45 s (both of those: 3 steps) on 16 vCPUs (Intel Xeon), summing to 2.4 min."]}}